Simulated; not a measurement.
{"formula": "GeO2", "space_group": "C2", "property": "refractive index and optical absorption", "method": {"name": "r²SCAN by independent particles, moved to HSE06's gap, without excitons, local fields, phonons or spin–orbit coupling", "program": "dft", "known_error": "In our tests on 54 crystals with direct gaps over 1.2 eV, it missed the refractive index measured below the gap by 3% on average, while Abbe numbers were about a quarter too high, and absorption near the edge was often only half the measured."}, "notes": ["The remaining notes are on the crystal's structure and ground state.", "The gap in r²SCAN is typically 20 to 30% too narrow, by our tests."], "structure": {"cell": {"a": 7.479, "b": 8.606, "c": 7.035, "beta": 116.17}, "sites": [["Ge", "4c", 0.1035, 0, 0.3628], ["Ge", "4c", 0.2019, 0.6803, 0.2177], ["O", "2a", 0, 0.6043, 0], ["O", "2b", 0, 0.889, 0.5], ["O", "4c", 0.0788, 0.132, 0.8012], ["O", "4c", 0.188, 0.8836, 0.2187], ["O", "4c", 0.1976, 0.6047, 0.4466]], "relaxed_in": "r²SCAN", "starting_structure": "a calculated one from the Alexandria database"}, "values": {"refractive_index_at_long_wavelengths": 1.57, "electronic_permittivity": 2.46, "refractive_index_at_589_nm": 1.59, "refractive_index_at_589_nm_by_polarisation": {"at 48° from a": 1.58, "along b": 1.58, "at 22° from c": 1.59}, "birefringence_at_long_wavelengths": 0.014, "birefringence_at_589_nm": 0.014, "abbe_number": 50, "onset_of_direct_absorption_at_1_per_μm_eV": 5.74, "onset_above_band_gap_eV": 0.36, "onset_of_direct_absorption_at_10_per_μm_eV": 6.34, "direct_absorption_at_589_nm_per_μm": 0, "efficiency_of_an_ideal_solar_cell_0.5_μm_thick_by_direct_absorption_percent": 0.0}, "measured": ["Measured on GeO2 (P42/mnm): electronic permittivity 4.1 (in the basal plane).", "Measured on GeO2 (P42/mnm): electronic permittivity 4.4 (along c).", "Measured on GeO2 (amorphous): refractive index 1.6176 (at 486 nm).", "Measured on GeO2 (P3221): refractive index 1.695 (single crystal, at 589 nm, in the basal plane, polarizing microscope).", "Measured on GeO2 (amorphous): refractive index 1.608 (at 589 nm, 293 K).", "Measured on GeO2 (amorphous): refractive index 1.607 (at 589 nm).", "Measured on GeO2 (α-quartz type, P3121): refractive index 1.695 (in the basal plane).", "Measured on GeO2 (hexagonal, P3121): size of the birefringence 0.04."], "ground_state": {"method": "r²SCAN", "program": "dft", "energy_above_hull_meV_per_atom": 130, "magnetic_order": "none"}, "notes_on_the_results": {"notes": ["Every transition is moved up by 1.24 eV, which makes the least direct gap 5.38 eV, as in HSE06. That is also its band gap.", "The transition across r²SCAN's least direct gap, at Γ, is weak: its Kane energy 2|p|²/m is 0.07 eV, as a mean over polarisations. The first transition at that point whose mean Kane energy is 1 eV or more lies 0.60 eV higher.", "Direct absorption that is under 1 per μm, but can still matter in a thick piece, begins at the least direct gap of 5.38 eV.", "Some polarisation reaches 1 per μm at 5.66 eV, and at 5.95 eV all of them do, a spread of 0.29 eV. The first polarisation lies along b and the last at 48° from a, 90° apart.", "Up to 12 eV, the mean ε₂, smoothed by 0.1 eV, has peaks of 1.5 at 7.4 eV and 1.4 at 9.4 eV.", "The onsets share the error of HSE06's gap. In our tests on crystals other than halides to which it gave 4 to 6 eV, HSE06 missed 14 measured band gaps by 0.4 eV on average, nearly always too narrow, and 28 edges of absorption by as much, either way.", "The remaining notes are on the crystal's structure and ground state.", "The crystal lies 130 meV per atom above another structure of this formula, one from the Materials Project in space group P4_2/mnm."]}, "run_times": {"this_property": ["HSE06 single point with band energies (12 atoms, 30 k-points, bands at 5 k-points): 19 s on 16 vCPUs (AMD EPYC).", "r²SCAN single point with independent-particle optics (12 atoms, 100 k-points, 94 bands, k·p interpolation between the k-points): 49 s on 4 vCPUs (AMD EPYC).", "r²SCAN single point with independent-particle optics (12 atoms, 100 k-points, 1 k-point for the optics, 23 empty bands): 23 s on 4 vCPUs (AMD EPYC).", "Together these used 9.9 vCPU-minutes."]}}